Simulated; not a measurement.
{"formula": "Al2O3", "space_group": "Pna2_1", "property": "dielectric response", "method": {"name": "r²SCAN perturbation theory, at 0 K", "program": "dft", "known_error": "In our tests against measurements, in r²SCAN, electronic permittivities of main-group and closed-shell compounds were typically 4% too high (65 crystals), and static ones under 20 were 4% off (85, mostly measured at room temperature)."}, "notes": ["The indices and the reflectance, at normal incidence, hold well below the gap and above the vibrations, and the polarisability is by Clausius and Mossotti's relation. A single permittivity is a mean over directions, and the single index and the reflectance follow from the mean electronic permittivity. The principal indices are listed lowest first, and the birefringence is their spread.", "Tensors have x along a and y in the plane of a and b, and a Born tensor is that of the atom at its site's listed position, with a row for each direction of the field. An element's sites are numbered in the structure's order.", "The listed frequencies are harmonic, at Γ and transverse, with each degenerate set given once. Stability away from Γ wasn't calculated.", "The static permittivity is for a cell that keeps its shape, so it leaves out any part from a piezoelectric strain.", "The remaining notes are on the crystal's structure and ground state.", "A real form can lie above another if it is made at high pressure or temperature. DFT can also misrank two forms, as r²SCAN puts rutile above anatase, and hcp Co above bcc.", "The gap in r²SCAN is typically 20 to 30% too narrow, by our tests."], "structure": {"cell": {"a": 4.837, "b": 8.311, "c": 8.937}, "sites": [["Al", "4a", 0.1733, 0.0305, 0], ["Al", "4a", 0.1838, 0.66, 0.0098], ["Al", "4a", 0.1862, 0.346, 0.788], ["Al", "4a", 0.1771, 0.3476, 0.2007], ["O", "4a", 0.0206, 0.8243, 0.1288], ["O", "4a", 0.0214, 0.4881, 0.6353], ["O", "4a", 0.0186, 0.1685, 0.1411], ["O", "4a", 0.1566, 0.6686, 0.3742], ["O", "4a", 0.1568, 0.999, 0.4053], ["O", "4a", 0.1566, 0.3388, 0.3996]], "relaxed_in": "r²SCAN", "starting_structure": "a measured one from the Crystallography Open Database"}, "values": {"static_permittivity": 11.3, "electronic_permittivity": 3.03, "ionic_permittivity": 8.32, "refractive_index": 1.74, "principal_refractive_indices": [1.734, 1.741, 1.744], "birefringence": 0.01, "reflectance_below_the_gap": 0.073, "electronic_polarisability_Å3_per_formula_unit": 4.32, "static_permittivity_tensor": [[11.5, 0, 0], [0, 11.0, 0], [0, 0, 11.5]], "electronic_permittivity_tensor": [[3.04, 0, 0], [0, 3.03, 0], [0, 0, 3.01]], "born_charges_e": [{"site": "Al1", "mean": 3.01, "tensor": [[3.01, -0.08, -0.03], [-0.06, 3.12, -0.06], [-0.07, -0.08, 2.89]]}, {"site": "Al2", "mean": 2.88, "tensor": [[3.08, 0.08, 0.02], [0.07, 2.89, 0.03], [0, 0, 2.68]]}, {"site": "Al3", "mean": 3.01, "tensor": [[3.02, 0.01, 0.03], [-0.06, 2.91, 0.09], [0.06, 0.14, 3.09]]}, {"site": "Al4", "mean": 2.81, "tensor": [[2.74, 0, 0], [-0.02, 2.81, -0.01], [0.01, -0.01, 2.89]]}, {"site": "O1", "mean": -2.06, "tensor": [[-2.19, -0.1, -0.15], [-0.09, -1.95, 0.16], [-0.13, 0.17, -2.05]]}, {"site": "O2", "mean": -1.96, "tensor": [[-1.91, 0.06, 0.06], [0.1, -2.03, -0.06], [0.01, -0.07, -1.94]]}, {"site": "O3", "mean": -1.87, "tensor": [[-1.95, -0.08, 0.15], [-0.07, -1.94, -0.33], [0.15, -0.29, -1.72]]}, {"site": "O4", "mean": -1.93, "tensor": [[-1.96, -0.06, -0.17], [-0.03, -1.96, 0.3], [-0.22, 0.35, -1.87]]}, {"site": "O5", "mean": -1.92, "tensor": [[-1.96, -0.02, 0.17], [-0.01, -1.96, -0.36], [0.19, -0.36, -1.84]]}, {"site": "O6", "mean": -1.96, "tensor": [[-1.87, -0.01, 0.02], [0.01, -1.89, 0.07], [0.02, 0.05, -2.13]]}], "infrared_active_frequencies_cm-1": [137, 162, 187, 188, 205, 209, 236, 254, 256, 267, 277, 292, 292, 297, 302, 308, 314, 320, 330, 332, 334, 343, 347, 356, 363, 364, 381, 401, 401, 404, 408, 414, 416, 421, 421, 435, 451, 454, 455, 458, 467, 474, 484, 491, 492, 502, 503, 509, 531, 532, 539, 548, 552, 555, 562, 565, 572, 578, 591, 596, 617, 619, 628, 629, 642, 658, 669, 688, 700, 710, 726, 734, 734, 741, 744, 765, 769, 779, 785, 788, 793, 815, 817, 835, 839, 845, 920], "permittivity_that_each_adds": [0.15, 1.04, 0.4, 0.26, 0.0, 0.33, 0.18, 0.0, 0.0, 0.09, 0.01, 0.0, 0.41, 0.04, 0.02, 0.07, 0.25, 0.07, 0.14, 0.0, 0.17, 0.06, 0.02, 0.01, 0.59, 0.02, 0.0, 0.51, 0.01, 0.08, 0.0, 0.16, 0.0, 0.15, 0.11, 0.01, 0.07, 0.0, 0.0, 0.08, 0.05, 0.06, 0.06, 0.0, 0.38, 0.0, 0.12, 0.01, 0.05, 0.06, 0.16, 0.02, 0.06, 0.22, 0.03, 0.22, 0.02, 0.0, 0.28, 0.02, 0.1, 0.2, 0.11, 0.01, 0.06, 0.03, 0.02, 0.02, 0.0, 0.06, 0.02, 0.0, 0.02, 0.03, 0.0, 0.0, 0.01, 0.03, 0.01, 0.0, 0.07, 0.01, 0.06, 0.01, 0.07, 0.01, 0.0], "other_optical_frequencies_cm-1": [146, 177, 216, 244, 278, 301, 320, 336, 354, 364, 401, 416, 458, 477, 485, 487, 504, 552, 557, 566, 616, 640, 670, 705, 719, 732, 758, 782, 817, 866], "highest_polar_longitudinal_frequency_cm-1": 952}, "measured": ["Measured on Al2O3 (amorphous): electronic permittivity 3.2.", "Measured on Al2O3 (phase not stated): electronic permittivity 3.1 (from n squared).", "Measured on Al2O3 (phase not stated): electronic permittivity 3.1.", "Measured on Al2O3 (corundum, R-3c): highest zone-centre phonon 751 cm⁻¹ (ceramic, Raman backscattering).", "Measured on Al2O3 (phase not stated): refractive index 1.76 (at 500 nm, bulk).", "Measured on Al2O3 (ruby, R-3c): refractive index 1.77 (ruby).", "Measured on Al2O3 (phase not stated): refractive index 1.768 (single crystal, at 589.3 nm, 300 K).", "Measured on Al2O3 (phase not stated): size of the birefringence 0.008.", "Measured on Al2O3 (alumina): static permittivity 9.8 (at 100 MHz).", "Measured on Al2O3 (phase not stated): static permittivity 9.5 (alumina).", "Measured on Al2O3 (phase not stated): static permittivity 9.6 (ceramic, 298 K)."], "ground_state": {"method": "r²SCAN", "program": "dft", "energy_above_hull_meV_per_atom": 24, "magnetic_order": "none"}, "notes_on_the_results": {"notes": ["Of the 8.32 that the ions add to the mean permittivity, 1.04 comes from the vibration at 162 cm⁻¹ (kinetic energy 55% O and 45% Al). The lowest vibration that adds 0.1 or more is at 137 cm⁻¹ (53% Al and 47% O), and adds 0.15. The polar vibrations' mean frequency, weighted by what each adds and taken over inverse squares, is 273 cm⁻¹.", "The lowest optical vibration's kinetic energy is 53% Al and 47% O, and the highest one's 68% O and 32% Al.", "The remaining notes are on the crystal's structure and ground state.", "The crystal lies 24 meV per atom above another structure of this formula, a measured one (COD 2300448) in space group R-3c."]}, "run_times": {"this_property": ["r²SCAN DFPT Γ-point phonons, permittivity and Born charges with their ground state (40 atoms, 24 k-points, 96-point k-mesh for the field's response in a reduced basis): 6.7 min on 16 vCPUs (AMD EPYC)."]}}